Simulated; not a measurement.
{"formula": "Na3OCl", "space_group": "Pm-3m", "property": "point defect", "of": {"defect": "interstitial H"}, "method": {"name": "r²SCAN supercell at one k-point, searched from several starting structures in PBEsol, corrected for its size, and set against HSE06's band edges", "program": "VASP 6.6.1, with our DFT code for the band edges and the permittivity, and pydefect 0.10.1 for the correction", "known_error": "Hydrogen's levels were 0.07 eV from measured ones on average in eight semiconductors, though in wide gaps it came out deep where a shallow state is also seen; formation energies were 0.5 eV off for Schottky and Frenkel pairs, nearly all in halides, and a like calculation of neutral oxygen vacancies was 0.8 eV off."}, "notes": ["Charges from +1 to −1 were calculated, in a supercell of 50 atoms whose images lie 10.0 Å apart. There, at one mean-value k-point, away from Γ, VASP relaxed eleven defect structures with PBEsol, and then, with r²SCAN, the best at each charge that the defect held. A relaxation stops, often at its first step in the second functional, once it is predicted to gain under 4 meV more in the first or 8 meV in the second, and that gain is counted. One that runs out of steps may have up to 50 meV left. The size correction (after Kumagai and Oba) uses a static permittivity of 14.5.", "Only its likeliest places were calculated, so a lower one may have been missed. Only the nearest neighbours are listed, so longer bonds may be left out. HSE06 often makes so wide a gap too narrow, by a few tenths of an eV or, in the widest, by over 2 eV, so levels may lie further from one edge or both than is given, and one just inside the true gap may be missed. The edges' error also passes into the formation energies of charged states, and of those with a shallow or localised carrier.", "The remaining notes are on the crystal's structure and ground state.", "The gap in r²SCAN is typically 20 to 30% too narrow, by our tests."], "caution": "Some of these results are doubtful; see the notes after them.", "structure": {"cell": {"a": 4.466}, "sites": [["Na", "3c", 0, 0.5, 0.5], ["O", "1b", 0.5, 0.5, 0.5], ["Cl", "1a", 0, 0, 0]], "relaxed_in": "r²SCAN", "starting_structure": "a measured one from the Crystallography Open Database"}, "values": {"host_band_gap_eV": 3.58, "stable_charges": [1, -1], "transition_levels": [{"charges": "+1/-1", "above_valence_band_eV": 3.13, "below_conduction_band_eV": 0.46}], "formation_energy_with_fermi_level_at_valence_band_top_eV": {"+1": -1.79, "-1": 4.46}, "formation_energy_with_fermi_level_in_mid_gap_eV": 0.0, "growth_for_these_energies": {"favours_the_defect": "most", "chemical_potentials_from_elements_at_0_K_eV": {"H": -0.71}, "in_equilibrium_with": ["H₂ gas at 1000 K and 1 bar"]}}, "ground_state": {"method": "r²SCAN", "program": "our DFT code", "energy_above_hull_meV_per_atom": 7, "magnetic_order": "none"}, "notes_on_the_results": {"notes": ["Aligned by the mean electrostatic potential, HSE06's valence-band top lies 0.78 eV below r²SCAN's, and its conduction-band bottom 0.09 eV above r²SCAN's, whose gap is 2.71 eV with the supercell's settings. Unless it is said below, a deep level stays put while those edges move, so its depth changes by that edge's shift.", "The level (+1/−1) takes more than one electron at once (negative U), and there the charge 0 lies 0.43 eV higher by a hydrogen-like estimate.", "At a charge of +1, it has 1 O at 0.95 Å. At a charge of −1, it has 4 Na at 2.14 Å.", "H₂ is taken as no richer than at 1000 K and 1 bar, and all else is at 0 K. Steam and hydrogen's other gaseous compounds are counted only as solids at 0 K, so in a crystal that hydrogen reduces easily the true formation energy is higher. With the Fermi level less than 1.79 eV above the valence-band top its energy is below zero, so it would form until it had pushed the Fermi level back.", "Another form of this crystal is 3 meV per atom lower, so this one may be unstable to a distortion that this supercell can't hold."]}, "run_times": {"this_property": ["Our DFT code, r²SCAN single point, 2 runs (5 atoms): 3 s (500 k-points) and 4 s (5×5×5 k-mesh) on 4 vCPUs (Intel Xeon).", "Our DFT code, HSE06 single point with band energies (5 atoms, 5×5×5 k-mesh, bands at 2 k-points): 6 s on 16 vCPUs (AMD EPYC).", "Our DFT code, r²SCAN single point with band energies (5 atoms, 256 k-points, bands at 4 k-points): 5 s on 4 vCPUs (Intel Xeon).", "Our DFT code, r²SCAN DFPT Γ-point phonons, permittivity and Born charges with their ground state (5 atoms, 256 k-points, further k-points of its own for the field's response): 31 s on 4 vCPUs (AMD EPYC).", "pydefect, finite-size charge corrections, 11 runs: 2 to 4 s each on 4 vCPUs, summing to 28 s.", "Its runs, timed or not, include those on the perfect crystal, and any on an element, but not those behind its hull of competing phases."]}}